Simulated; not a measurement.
{"formula": "NaSnP", "space_group": "P6_3mc", "property": "lattice thermal conductivity", "of": {"temperature_K": 300}, "method": {"name": "the phonons' Boltzmann equation with three-phonon, four-phonon and isotope scattering, and wave-like tunnelling between branches, on forces from r²SCAN+rVV10", "program": "The DFT code, phono3py 4.13 and FourPhonon 1.3, with our own scripts for the force constants", "known_error": "In our test of r²SCAN+rVV10 near 300 K on 14 crystals of layers or chains, and none of molecules, it was typically a factor of 1.4 from the measured value, and mostly too high."}, "notes": ["The crystal is taken as perfectly ordered, and any mixing of its elements on one kind of site, as in a solid solution, would usually lower the conductivity, and greatly if their masses differ widely.", "The conductivity is a mean over directions, for the perfect lattice as it is at 0 K, whether or not that survives to this temperature.", "The force constants were fitted to the forces in 124 randomly displaced supercells, with Born charges found by perturbation theory with r²SCAN.", "Across weak bonds the value is the least sure: in three layered crystals, other random supercells moved it by 11 to 24%, and the ratio of the best direction to the worst by up to 37%.", "The strongest bonds set the cubic forces' share, which says little of a loosely held atom.", "The carriers' medians are weighted by the heat that each mode carries, and that of the free path needn't be the product of the other two. These medians follow whichever modes still carry the heat, so more scattering can raise them.", "The carriers' speed along a direction is only its part that way, and the figures that name no direction are of the mean.", "Branches are counted from the lowest at each wavevector.", "The phonons' mesh has 2,527 wavevectors, and a listed mode's share of the heat is that of all its equivalent wavevectors together. The modes nearest Γ also stand for the longer waves that the mesh misses, so their shares, and those of the lowest frequencies, depend on the mesh. The four-phonon rates are sampled at random, so the lifetime and share of a mode that is scattered mostly that way can be far off.", "Tunnelling between branches is in the conductivity, and is left out of the shares of the heat and of the medians.", "The grains' walls are taken to scatter every phonon. The values by axis within one grain include tunnelling.", "Wavevectors q are in the reciprocal axes of the conventional cell.", "The values leave out spin–orbit coupling."], "caution": "The crystal's structure or ground state is in some doubt; see the notes after the results.", "values": {"conductivity_W_per_m_K": 4.0, "conductivity_by_axis_W_per_m_K": {"a": 5.2, "b": 5.2, "c": 1.7}, "isotopically_pure_conductivity_W_per_m_K": 4.1, "conductivity_in_100_nm_grains_W_per_m_K": 2.8, "conductivity_by_axis_within_one_100_nm_grain_W_per_m_K": {"a": 3.7, "b": 3.7, "c": 1.1}, "frequency_below_which_heat_is_carried_in_100_nm_grains_cm-1": {"50%": 65, "90%": 91}, "percent_of_heat_by_the_lowest_three_branches_in_100_nm_grains": 52, "lattice_thermal_diffusivity_mm2_per_s": 2.6, "isochoric_heat_capacity_MJ_per_m3_K": 1.54, "heat_carriers": {"median_free_path_nm": 24, "median_speed_km_per_s": 1.9, "median_lifetime_ps": 12, "percent_of_heat_capacity_that_carries_half_the_heat": 2.8}, "heat_carriers_along_the_best_direction": {"median_speed_km_per_s": 1.6, "median_lifetime_ps": 12, "percent_of_heat_capacity_that_carries_half_the_heat": 1.8}, "heat_carriers_along_the_worst_direction": {"median_speed_km_per_s": 1.3, "median_lifetime_ps": 13, "percent_of_heat_capacity_that_carries_half_the_heat": 0.6}, "frequency_below_which_heat_is_carried_cm-1": {"50%": 60, "90%": 87}, "percent_of_heat_by_frequency_cm-1": {"0 to 20": 9, "20 to 30": 12, "30 to 40": 4, "40 to 50": 12, "50 to 60": 11, "60 to 70": 18, "70 to 80": 15, "80 to 90": 9, "90 to 100": 4, "over 100": 4}, "percent_of_heat_by_branch": {"1": 10, "2": 20, "3": 28, "4": 16, "5": 13, "6": 10, "7 to 18": 3}, "modes_that_carry_the_most_heat": [{"branch": 3, "at": "q = (1/19, 0, 0)", "equivalent_wavevectors": 6, "frequency_cm-1": 25, "speed_km_per_s": 4.6, "lifetime_ps": 76, "percent_of_heat": 5.2}, {"branch": 2, "at": "q = (1/19, 0, 0)", "equivalent_wavevectors": 6, "frequency_cm-1": 16, "speed_km_per_s": 2.9, "lifetime_ps": 130, "percent_of_heat": 3.5}, {"branch": 3, "at": "q = (1/19, 0, 1/7)", "equivalent_wavevectors": 12, "frequency_cm-1": 28, "speed_km_per_s": 4.3, "lifetime_ps": 22, "percent_of_heat": 2.1}, {"branch": 3, "at": "q = (0, 0, 1/7)", "equivalent_wavevectors": 2, "frequency_cm-1": 14, "speed_km_per_s": 3.4, "lifetime_ps": 180, "percent_of_heat": 1.8}, {"branch": 5, "at": "q = (2/19, 1/19, 1/7)", "equivalent_wavevectors": 24, "frequency_cm-1": 61, "speed_km_per_s": 3.4, "lifetime_ps": 18, "percent_of_heat": 1.5}, {"branch": 2, "at": "q = (1/19, 0, 1/7)", "equivalent_wavevectors": 12, "frequency_cm-1": 18, "speed_km_per_s": 2.7, "lifetime_ps": 40, "percent_of_heat": 1.5}, {"branch": 1, "at": "q = (1/19, 0, 1/7)", "equivalent_wavevectors": 12, "frequency_cm-1": 15, "speed_km_per_s": 2.2, "lifetime_ps": 53, "percent_of_heat": 1.4}, {"branch": 4, "at": "q = (2/19, 0, 1/7)", "equivalent_wavevectors": 12, "frequency_cm-1": 49, "speed_km_per_s": 4.1, "lifetime_ps": 18, "percent_of_heat": 1.2}], "heat_capacity_weighted_anharmonic_linewidth_percent_of_frequency": 2.9, "cubic_forces_at_classical_thermal_displacements_percent_of_harmonic": 20, "four_phonon_percent_of_heat_carrying_phonons_scattering": 15, "tunnelling_percent_of_conductivity": 2}, "structure": {"cell": {"a": 3.887, "c": 11.529}, "sites": [["Na", "2b", "1/3", "2/3", 0], ["Sn", "2a", 0, 0, 0.2215], ["P", "2b", "1/3", "2/3", 0.3353]], "relaxed_in": "r²SCAN+rVV10", "starting_structure": "a calculated one from the Materials Project"}, "ground_state": {"method": "r²SCAN+rVV10", "program": "dft", "energy_above_hull_meV_per_atom": 0, "magnetic_order": "none"}, "notes_on_the_results": {"notes": ["The conductivity would be 19% higher without four-phonon scattering, and unchanged in the relaxation-time approximation.", "Our own correction for the longest sound waves, which phono3py's mesh samples poorly, gives 7% of the conductivity.", "By the fitted force constants, the lowest optical mode at Γ is 39 cm⁻¹, moving the atoms mostly perpendicular to c, with 76% of its kinetic energy on Sn and 19% on P; and the lowest mode of the waves that double the cell, at A, is 27 cm⁻¹, moving the atoms mostly perpendicular to c, with 72% of its kinetic energy on Sn and 18% on P. Under 40 cm⁻¹ the fit can be off by tens of cm⁻¹, and can hide a weak instability. A mode can be low because its atoms are heavy, so these shares needn't show which atom is held most loosely.", "A separate calculation of its harmonic spectrum, by frozen waves, found no imaginary mode at its own wavevectors.", "The remaining notes are on the crystal's structure and ground state.", "At its size, the gap in r²SCAN+rVV10 is typically 20 to 40% too narrow, by our tests, and can be under half the real one."]}, "run_times": {"this_property": ["Drawing of randomly displaced supercells: 1 s on 4 vCPUs (Intel Xeon).", "r²SCAN+rVV10 single point, 98 runs: from 5 s (18 atoms, 32 k-points) to 13 s (30 atoms, 24 k-points) on 16 vCPUs (AMD EPYC), summing to 13 min.", "r²SCAN+rVV10 single point, 30 runs (18 atoms): from 11 s to 15 s (both of those: 18 k-points) on 4 vCPUs (AMD EPYC), summing to 6.8 min.", "r²SCAN DFPT permittivity and Born charges with their ground state (6 atoms, 147 k-points, 243-point k-mesh for the density and further k-points of its own for the field's response): 42 s on 4 vCPUs (AMD EPYC).", "phono3py and FourPhonon, phonon Boltzmann transport with three-phonon scattering and randomly sampled four-phonon processes, after a fit of force constants to given forces (6 atoms, 2,527 three-phonon q-points): 4.6 min on 16 vCPUs (Intel Xeon).", "Together these used 5.1 vCPU-hours."]}}